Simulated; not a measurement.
{"formula": "Tl3Cu2CrF9", "space_group": "C2/m", "property": "relaxed structure and formation energy", "method": {"name": "r²SCAN+U (U = 1 eV on Cr)", "program": "our DFT code", "known_error": "On oxides and halides with a U in our tests, it missed measured formation enthalpies by 0.03 eV per atom and volumes by 1% on average. Its competing phases and elements may have used any of our builds. Put on one zero, their energies agreed within 0.13 meV per atom in nine of ten, but about one magnetic run in fifty ended in another state."}, "notes": ["A learned potential took the relaxation's first steps, and DFT finished it. No distortion of lower symmetry was looked for, except any that an order of spins or orbitals brings, so the crystal may be unstable against one.", "The values with spin–orbit coupling rest on a further run, with no atom moved and the spins started along c. All the others leave it out. In our tests on six compounds, our DFT code and VASP differed by 0.01 eV per atom on average in the coupling's effect on the formation energy.", "The hull is built from a list of measured and predicted phases of these elements, in the same method. Most of those were relaxed by a learned potential and then loosely by DFT, which in a few left the potential's cell as it was.", "The energies of the metals with a U, and of O₂, F₂ and Cl₂, each have a shift that is fitted to measured formation enthalpies.", "In our tests on fluorides of Cr and Co, the method favoured the metal's higher valence by about 0.2 eV per metal atom, which bears on the energy above the hull.", "A label such as Tl1 counts that element's sites, in the structure's order.", "The formation energy is relative to hcp Tl, fcc Cu, Cr's fitted energy and F₂'s fitted energy.", "Our list of phases has no other structure of this formula, so none was compared.", "r²SCAN+U can choose the wrong magnetic order, or give one to a crystal that really has none."], "caution": "Some of these results are doubtful; see the notes after them.", "structure": {"cell": {"a": 10.761, "b": 5.632, "c": 7.281, "beta": 97.3}, "sites": [["Tl", "2a", 0, 0, 0], ["Tl", "4i", 0.3311, 0, 0.6841], ["Cu", "4i", 0.3397, 0, 0.1593], ["Cr", "2c", 0, 0, 0.5], ["F", "2b", 0, 0.5, 0], ["F", "4e", 0.25, 0.25, 0], ["F", "4i", 0.1382, 0, 0.3587], ["F", "8j", 0.0821, 0.2438, 0.6597]], "relaxed_in": "r²SCAN+U (U = 1 eV on Cr)", "before_relaxation": {"source": "a calculated one from the Alexandria database", "space_group": "P-3m1", "cell": {"a": 5.956, "c": 7.312}, "sites": [["Tl", "1a", 0, 0, 0], ["Tl", "2d", "1/3", "2/3", 0.3153], ["Cu", "2d", "1/3", "2/3", 0.8377], ["Cr", "1b", 0, 0, 0.5], ["F", "3e", 0.5, 0, 0], ["F", "6i", 0.1568, 0.8432, 0.6552]]}}, "values": {"formation_energy_eV_per_atom": -2.157, "energy_above_hull_meV_per_atom": 26, "band_gap_eV": 0.0, "states_at_fermi_level_per_eV_per_atom": 0.08, "unenhanced_sommerfeld_coefficient_mJ_per_K2_per_mol_of_atoms": 0.2, "density_g_per_cm3": 7.31, "volume_Å3_per_atom": 14.59, "magnetic_order": "ferromagnetic", "kind_of_order_is_decided_in_this_method": false, "net_moment_μB_per_formula_unit": 4.0, "formation_energy_with_spin_orbit_eV_per_atom": -2.117, "band_gap_with_spin_orbit_eV": 0.0, "states_at_fermi_level_with_spin_orbit_per_eV_per_atom": 0.08, "dimensions_of_bonding": 3, "is_polar": false, "nearest_neighbours_Å": {"Cr–F": 1.91, "Cu–F": 1.99, "Tl–F": 2.74}, "neighbours": {"Tl1 and Tl2": "12 F at 2.74 to 3.13 Å [TlF₁₂ cuboctahedron]", "Cu": "6 F (5 at 1.99 to 2.20 and 1 at 2.76 Å) [CuF₆ octahedron, uneven bonds, angles 87 to 93°]", "Cr": "6 F (2 at 1.91 and 4 at 1.94 Å) [CrF₆ octahedron]", "F1 and F2": "2 Cu at 1.99 to 2.20 Å (180° apart) and 4 Tl at 2.74 to 3.04 Å", "F3": "1 Cr at 1.91 Å, 1 Cu at 2.76 Å and 4 Tl (1 at 2.84, 2 at 2.86 and 1 at 2.94 Å)", "F4": "1 Cr at 1.94 Å, 1 Cu at 2.06 Å (Cr–F–Cu 176°) and 4 Tl at 3.00 to 3.13 Å"}, "shortest_distances_of_other_pairs_Å": {"Tl–Cu": 3.45, "Tl–Cr": 3.64, "Tl–Tl": 3.93, "Cu–Cu": 3.99, "Cu–Cr": 4.0}, "lowest_mixture_of_other_formulas": [{"formula": "TlCuF3", "space_group": "I4/mcm", "share_of_atoms": 0.5, "formation_energy_eV_per_atom": -1.922, "structure_is_from": "our own calculations"}, {"formula": "TlCrF4", "space_group": "C2/c", "share_of_atoms": 0.3, "formation_energy_eV_per_atom": -2.726, "structure_is_by_analogy": true}, {"formula": "Tl3CrF6", "space_group": "P2_1/c", "share_of_atoms": 0.167, "formation_energy_eV_per_atom": -2.423, "structure_is_by_analogy": true}, {"formula": "Cu", "share_of_atoms": 0.033}], "energy_above_that_mixture_meV_per_atom": 26}, "notes_on_the_results": {"notes": ["The states at the Fermi level are averaged over about 0.1 eV. Its bands overlap so little that this average may be what gives it most of them, so they and the Sommerfeld coefficient are only rough.", "Another state ties with parallel spins, which are shown by convention.", "The crystal's relaxation began in space group P-3m1 with 15 atoms in the primitive cell, and didn't keep that symmetry.", "Through its 12 F, Tl1 shares faces with 6 Tl, 6 Cu and 2 Cr, and corners with 12 Tl. Through its 12 F, Tl2 shares faces with 6 Tl, 5 Cu and 3 Cr, and corners with 12 Tl. Through its 6 F, Cu shares faces with 8 Tl, and corners with 3 Cu (Cu–F–Cu 180°) and 3 Cr. Through its 6 F, Cr shares faces with 8 Tl, and corners with 6 Cu.", "The magnetic order is undecided, since the lowest states are too close to rank with confidence.", "Occupations of the d shells' natural orbitals, out of 1 for each spin, with U = 1 eV on Cr: Cr, majority 0.98 × 3, 0.25, 0.24 and minority 0.20, 0.18, 0.09 × 2, 0.08.", "The electrons with a U may settle in several states, and this is the lowest that a search found in this cell.", "Any gap is under 0.05 eV, as the valence and conduction bands touch or nearly do. They are at most 0.01 eV apart.", "With spin–orbit coupling it has no gap, as the valence and conduction bands, of both spins together, touch. Without it there is none, as they touch.", "The crystal comes out as a metal with its U, which suits insulators: a U favours moments, and an order of charges or orbitals that would open a gap can be missed."]}, "run_times": {"relaxation_and_ground_state": ["The learned potential PET-OMat, first guess at the structure, which DFT may not use (15 atoms): 6 s on 4 vCPUs (AMD EPYC).", "Our DFT code, r²SCAN+U single point, 14 runs (15 atoms): from 18 s (100 k-points, spin-polarised, light settings) to 45 s (90 k-points, light settings) on 4 vCPUs (Intel Xeon), summing to 6.3 min.", "Our DFT code, r²SCAN+U single point, 32 runs (spin-polarised): from 9 s (15 atoms, 90 k-points, light settings) to 2.1 min (60 atoms, 48 k-points, light settings) on 16 vCPUs, summing to 14 min.", "Our DFT code, r²SCAN+U search for the lowest filling of the orbitals, 3 runs (15 atoms, 18 k-points, spin-polarised, light settings): 20 to 46 s each on 4 vCPUs (Intel Xeon), summing to 92 s.", "Our DFT code, r²SCAN+U relaxation, 14 runs (spin-polarised): from 14 s (15 atoms, 525 k-points, 2 steps) to 2.8 min (30 atoms, 210 k-points, 4 steps) on 16 vCPUs, summing to 17 min.", "Our DFT code, r²SCAN+U single point, 4 runs (15 atoms, light settings): from 28 s (100 k-points) to 2.6 min (72 k-points, spin-polarised) on 4 vCPUs (Intel Xeon), summing to 6.5 min.", "Our DFT code, r²SCAN+U single point with band energies, 5 runs (15 atoms, 480 k-points, spin-polarised): from 24 s (bands at 30 k-points) to 67 s (bands at 284 k-points) on 16 vCPUs, summing to 4.1 min.", "Our DFT code, r²SCAN+U single point with density of states (15 atoms, 90 k-points, 720-point k-mesh for the density of states, spin-polarised): 67 s on 16 vCPUs (Intel Xeon).", "Our DFT code, r²SCAN+U+SOC single point with density of states (15 atoms, 90 k-points, 720-point k-mesh for the density of states): 3.8 min on 16 vCPUs (AMD EPYC).", "Our DFT code, r²SCAN+U+SOC single point with band energies (15 atoms, 90 k-points, bands at 15 k-points): 46 s on 16 vCPUs (Intel Xeon).", "Together these used 12 vCPU-hours."]}}